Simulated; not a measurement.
{"formula": "ScNbAs2", "space_group": "R3m", "property": "Bader charges", "method": {"name": "r²SCAN, with Bader's analysis of the density", "program": "our DFT code", "known_error": "In our tests on over 100 crystals, our DFT code's and VASP's mean charges of an element differed by 0.01 e in the median, and by about 0.3 e at most, in perchlorates, where our DFT code's match a calculation with all the electrons."}, "notes": ["Sites are numbered by element in the order of the structure's list, and are given only where an element's atoms differ by 0.05 e or more.", "A Bader charge is not an oxidation state: in a salt it's usually smaller, and in an alloy it also counts how the atoms share the space.", "Our own script averages the atoms' charges, and gives any maximum of the density on a bond between two like atoms of a non-metal or metalloid to those atoms.", "Electrons between the atoms, as in an electride, count as an atom's unless the density has a maximum there."], "structure": {"cell": {"a": 3.678, "c": 19.472}, "sites": [["Sc", "3a", 0, 0, 0], ["Nb", "3a", 0, 0, 0.1727], ["As", "3a", 0, 0, 0.4233], ["As", "3a", 0, 0, 0.585]], "relaxed_in": "r²SCAN", "starting_structure": "a calculated one from the Alexandria database"}, "values": {"mean_charges_e": {"Sc": 1.61, "Nb": 1.22, "As": -1.42}, "charges_of_unlike_sites_e": {"As1": -1.35, "As2": -1.48}, "mean_basin_volumes_Å3": {"Sc": 10.8, "Nb": 15.5, "As": 24.9}}, "ground_state": {"method": "r²SCAN", "program": "our DFT code", "energy_above_hull_meV_per_atom": 76, "magnetic_order": "none"}, "run_times": {"this_property": ["Our DFT code, r²SCAN single point with Bader charges (4 atoms, 2,916 k-points): 22 s on 4 vCPUs (AMD EPYC)."]}}